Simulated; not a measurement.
{"formula": "CaCu2O4", "space_group": "I4_1/amd", "property": "elastic stiffness", "method": {"name": "r²SCAN, from the stresses under strains of about 1% with the atoms relaxed, at 0 K", "program": "dft", "known_error": "In our tests of r²SCAN on semiconductors and insulators without moments, the bulk modulus was typically 6% from the measured one (167 crystals), and the shear modulus 4%, mostly too high (57)."}, "notes": ["The constants are the independent ones, in Voigt's notation, with x along a and y in the plane of a and b.", "The remaining notes are on the crystal's structure and ground state.", "In our tests on oxides and fluorides of Cu or Ag that is beyond divalent, the gap in r²SCAN was typically 45 to 65% narrower than HSE06's, which may itself be too wide."], "structure": {"origin_choice": 2, "cell": {"a": 5.433, "c": 12.375}, "sites": [["Ca", "4a", 0, 0.75, 0.125], ["Cu", "8d", 0, 0, 0.5], ["O", "16h", 0, 0.0276, 0.2599]], "relaxed_in": "r²SCAN", "starting_structure": "a calculated one from the Materials Project"}, "values": {"bulk_modulus_GPa": null, "shear_modulus_GPa": null, "young_modulus_GPa": null, "poisson_ratio": null, "elastically_stable": false, "elastic_constants_GPa": {"C11": 159, "C12": 8.5, "C13": 15.0, "C33": 46.1, "C44": -0.1, "C66": -26.6}, "density_g_per_cm3": 4.2}, "ground_state": {"method": "r²SCAN", "program": "dft", "energy_above_hull_meV_per_atom": 138, "magnetic_order": "none"}, "notes_on_the_results": {"notes": ["The crystal is mechanically unstable, and has no moduli: the strain ε₆ lowers its energy.", "The remaining notes are on the crystal's structure and ground state.", "The crystal lies 138 meV per atom above another structure of this formula, one from the Materials Project in space group I4_1/a."]}, "run_times": {"this_property": ["r²SCAN relaxation in a fixed cell for the elastic constants, 5 runs (14 atoms, 288 k-points): from 5 s (1 step) to 80 s (5 steps) on 16 vCPUs, summing to 3.0 min.", "r²SCAN single point for the elastic constants (14 atoms, 288 k-points): 9 s on 4 vCPUs (AMD EPYC).", "Together these used 48 vCPU-minutes."]}}